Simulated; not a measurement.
{"formula": "KNaEuNbO5", "space_group": "P4/nmm", "property": "dielectric response", "method": {"name": "r²SCAN finite displacements for the vibrations and the Born charges, by forces and Berry phases, and HSE06 perturbation theory for the electronic permittivity, at 0 K, in its magnetic order", "program": "dft", "known_error": "In our tests of this method on magnetic insulators in which HSE06 gave a value, most of them with a U, the electronic permittivity was typically 5% from the measured one (12 crystals, whose mean errors reached 10%), and the static one typically 7% (15, many measured at room temperature, whose mean errors reached 21%)."}, "notes": ["Perturbation theory here doesn't take r²SCAN with spin, so the electronic permittivity is HSE06's, on the same structure. In our tests HSE06's electronic permittivity was 5% below the measured one in MnO, but 20 and 51% above it in two compounds of Eu.", "The indices and the reflectance, at normal incidence, hold well below the gap and above the vibrations, and the polarisability is by Clausius and Mossotti's relation. A single permittivity is a mean over directions, and the single index and the reflectance follow from the mean electronic permittivity. The principal indices are listed lowest first, and the birefringence is their spread.", "Tensors have x along a and y in the plane of a and b, and a Born tensor is that of the atom at its site's listed position, with a row for each direction of the field. An element's sites are numbered in the structure's order.", "The listed frequencies are harmonic, at Γ and transverse, with each degenerate set given once. Stability away from Γ wasn't calculated.", "The remaining notes are on the crystal's structure and ground state.", "r²SCAN puts Eu's filled 4f levels too high, which narrows the gap of a compound of divalent Eu or closes it, and its volume can be 5% too small. It also binds trivalent Eu too weakly, by about 0.6 eV for each Eu atom beyond its usual error, in our test against measurement.", "Beside the open 4f shell of trivalent Ce, Eu or Yb, the gap in r²SCAN usually opens at the 4f levels, and was 4 to 8 times too narrow in our tests on five oxides.", "r²SCAN can choose the wrong magnetic order, or give one to a crystal that really has none."], "caution": "Some of these results are doubtful; see the notes after them.", "structure": {"origin_choice": 2, "cell": {"a": 5.676, "c": 8.217}, "sites": [["K", "2a", 0.75, 0.25, 0], ["Na", "2c", 0.25, 0.25, 0.2422], ["Eu", "2b", 0.75, 0.25, 0.5], ["Nb", "2c", 0.25, 0.25, 0.741], ["O", "2c", 0.25, 0.25, 0.9652], ["O", "8j", 0.0184, 0.0184, 0.6691]], "relaxed_in": "r²SCAN", "starting_structure": "a calculated one from the Materials Project"}, "values": {"static_permittivity": 13.1, "electronic_permittivity": 3.32, "ionic_permittivity": 9.83, "refractive_index": 1.82, "principal_refractive_indices": [1.778, 1.842, 1.842], "birefringence": 0.064, "reflectance_below_the_gap": 0.085, "electronic_polarisability_Å3_per_formula_unit": 13.8, "static_permittivity_tensor": [[13.6, 0, 0], [0, 13.6, 0], [0, 0, 12.2]], "electronic_permittivity_tensor": [[3.39, 0, 0], [0, 3.39, 0], [0, 0, 3.16]], "born_charges_e": [{"site": "K", "mean": 1.24, "tensor": [[1.17, 0, 0], [0, 1.17, 0], [0, 0, 1.38]]}, {"site": "Na", "mean": 1.18, "tensor": [[1.16, 0, 0], [0, 1.16, 0], [0, 0, 1.21]]}, {"site": "Eu", "mean": 3.38, "tensor": [[3.74, 0, 0], [0, 3.74, 0], [0, 0, 2.66]]}, {"site": "Nb", "mean": 4.7, "tensor": [[5.23, 0, 0], [0, 5.23, 0], [0, 0, 3.63]]}, {"site": "O1", "mean": -1.9, "tensor": [[-1.14, 0, 0], [0, -1.14, 0], [0, 0, -3.41]]}, {"site": "O2", "mean": -2.15, "tensor": [[-2.54, -0.31, -0.73], [-0.31, -2.54, -0.73], [-0.31, -0.31, -1.37]]}], "infrared_active_frequencies_cm-1": [80, 105, 155, 176, 196, 244, 265, 275, 348, 397, 584, 722, 800], "permittivity_that_each_adds": [2.14, 0.02, 3.45, 0.0, 0.17, 0.24, 0.46, 0.47, 1.83, 0.23, 0.6, 0.14, 0.07], "other_optical_frequencies_cm-1": [68, 97, 122, 130, 140, 150, 173, 185, 199, 203, 237, 277, 278, 353, 368, 435, 471, 510, 527, 532, 597, 740, 803], "highest_polar_longitudinal_frequency_cm-1": 849}, "ground_state": {"method": "r²SCAN", "program": "dft", "energy_above_hull_meV_per_atom": 0, "magnetic_order": "antiferromagnetic"}, "notes_on_the_results": {"notes": ["Of the 9.83 that the ions add to the mean permittivity, 3.45 comes from the vibration at 155 cm⁻¹ (kinetic energy 66% O and 15% K), 2.14 from that at 80 cm⁻¹ (87% K) and 1.83 from that at 348 cm⁻¹ (70% O and 29% Nb). The polar vibrations' mean frequency, weighted by what each adds and taken over inverse squares, is 138 cm⁻¹.", "The lowest optical vibration's kinetic energy is 94% K, and the highest one's 90% O.", "Where the gap without exact exchange is narrow or closed, as it is here, HSE06's electronic permittivity can be far off.", "The structure's symmetry forbids piezoelectricity.", "For comparison, the crystal was relaxed again and calculated wholly in PBEsol, with a U of 8.8 eV on Eu. Its volume there is 1.0% smaller. Its gap on the k-mesh is then 2.74 eV. That gives a mean electronic permittivity of 3.66 and a static one of 14.3, with the lowest vibration at 65 cm⁻¹. That relaxation, and any run in PBEsol with phonons or Berry phases, count in this record's times, but not in its values.", "The remaining notes are on the crystal's structure and ground state.", "Its Eu has a moment of about 6 μB, which marks it as trivalent, or nearly so. The real trivalent ion has no moment in its ground state, since its orbital moment, which is left out here, cancels its spin. r²SCAN also puts its one empty majority-spin 4f level at or just above the Fermi level, which closes any real gap or makes it far too narrow."]}, "run_times": {"this_property": ["r²SCAN finite-difference Γ-point phonons with their ground state (18 atoms, 96 k-points, spin-polarised): 6.1 min on 16 vCPUs (AMD EPYC).", "r²SCAN single point with Berry-phase polarisation, 18 runs (18 atoms, 245 k-points, spin-polarised): 18 to 84 s each on 16 vCPUs (AMD EPYC), summing to 13 min.", "HSE06 single point (18 atoms, 36 k-points, spin-polarised): 45 s on 16 vCPUs (AMD EPYC).", "HSE06 DFPT permittivity and Born charges with their ground state (18 atoms, 36 k-points, further k-points of its own for the field's response, spin-polarised): 3.0 min on 32 vCPUs (AMD EPYC).", "PBEsol+U single point, 5 runs (18 atoms, spin-polarised): from 13 s (36 k-points) to 34 s (150 k-points) on 4 vCPUs (AMD EPYC), summing to 93 s.", "PBEsol+U search for the lowest filling of the orbitals, 2 runs (18 atoms, spin-polarised, light settings): 15 s (18 k-points) and 38 s (8 k-points) on 4 vCPUs (AMD EPYC).", "PBEsol+U relaxation (18 atoms, 36 k-points, spin-polarised, 7 steps): 38 s on 4 vCPUs (AMD EPYC).", "PBEsol+U single point with band energies, 2 runs (18 atoms, 150 k-points, spin-polarised): 17 s (bands at 23 k-points) and 18 s (bands at 43 k-points) on 16 vCPUs (AMD EPYC).", "PBEsol+U DFPT Γ-point phonons, permittivity and Born charges with their ground state (18 atoms, 64 k-points, 64-point k-mesh for the field's response in a reduced basis, spin-polarised): 22 min on 16 vCPUs (AMD EPYC).", "Together these used 13 vCPU-hours."]}}